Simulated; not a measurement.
{"formula": "PdGeO4", "space_group": "C2/m", "property": "lattice thermal conductivity", "of": {"temperature_K": 600}, "method": {"name": "the phonons' Boltzmann equation with three-phonon, four-phonon and isotope scattering, and wave-like tunnelling between branches, on forces from r²SCAN+rVV10", "program": "The DFT code, phono3py 4.13 and FourPhonon 1.3, with our own scripts for the force constants", "known_error": "In our test of r²SCAN+rVV10 near 300 K on 14 crystals of layers or chains, and none of molecules, it was typically a factor of 1.4 from the measured value, and mostly too high."}, "notes": ["The conductivity is a mean over directions, for the perfect lattice as it is at 0 K, whether or not that survives to this temperature.", "The force constants were fitted to the forces in 244 randomly displaced supercells, with Born charges found by perturbation theory with r²SCAN.", "Across weak bonds the value is the least sure: in three layered crystals, other random supercells moved it by 11 to 24%, and the ratio of the best direction to the worst by up to 37%.", "The strongest bonds set the cubic forces' share, which says little of a loosely held atom.", "The carriers' medians are weighted by the heat that each mode carries, and that of the free path needn't be the product of the other two. These medians follow whichever modes still carry the heat, so more scattering can raise them.", "The carriers' speed along a direction is only its part that way, and the figures that name no direction are of the mean.", "Branches are counted from the lowest at each wavevector.", "The phonons' mesh has 2,090 wavevectors, and a listed mode's share of the heat is that of all its equivalent wavevectors together. The modes nearest Γ also stand for the longer waves that the mesh misses, so their shares, and those of the lowest frequencies, depend on the mesh.", "Tunnelling between branches is in the conductivity, and is left out of the shares of the heat and of the medians.", "The grains' walls are taken to scatter every phonon. The values by axis within one grain include tunnelling.", "The crystal is taken as perfectly ordered, and any mixing of its elements on one kind of site, as in a solid solution, would usually lower the conductivity, and greatly if their masses differ widely.", "An element's sites are numbered in the order in which the structure lists them.", "Wavevectors q are in the reciprocal axes of the conventional cell.", "The remaining notes are on the crystal's structure and ground state.", "In our tests on compounds of Rh, Ir, Pd, Pt or Au with oxygen or a halogen, the gap in r²SCAN+rVV10 was typically 30 to 50% narrower than HSE06's, which may itself be too wide."], "values": {"conductivity_W_per_m_K": 26, "conductivity_by_axis_W_per_m_K": {"a": 3.2, "b": 37, "c": 39}, "principal_conductivities_W_per_m_K": [1.9, 37, 39], "isotopically_pure_conductivity_W_per_m_K": 27, "conductivity_in_100_nm_grains_W_per_m_K": 16, "conductivity_by_axis_within_one_100_nm_grain_W_per_m_K": {"a": 2.0, "b": 24, "c": 24}, "frequency_below_which_heat_is_carried_in_100_nm_grains_cm-1": {"50%": 124, "90%": 287}, "percent_of_heat_by_the_lowest_three_branches_in_100_nm_grains": 70, "lattice_thermal_diffusivity_mm2_per_s": 7.6, "isochoric_heat_capacity_MJ_per_m3_K": 3.4, "heat_carriers": {"median_free_path_nm": 38, "median_speed_km_per_s": 4.6, "median_lifetime_ps": 7.9, "percent_of_heat_capacity_that_carries_half_the_heat": 2.4}, "heat_carriers_along_the_best_direction": {"median_speed_km_per_s": 4.0, "median_lifetime_ps": 7.9, "percent_of_heat_capacity_that_carries_half_the_heat": 1.3}, "heat_carriers_along_the_worst_direction": {"median_speed_km_per_s": 1.6, "median_lifetime_ps": 27, "percent_of_heat_capacity_that_carries_half_the_heat": 0.15}, "frequency_below_which_heat_is_carried_cm-1": {"50%": 99, "90%": 255}, "percent_of_heat_by_frequency_cm-1": {"0 to 50": 18, "50 to 100": 32, "100 to 150": 22, "150 to 200": 9, "200 to 250": 9, "250 to 300": 4, "300 to 350": 3, "over 350": 3}, "percent_of_heat_by_branch": {"1": 18, "2": 25, "3": 35, "4": 10, "5": 6, "6": 2, "7 to 18": 3}, "modes_that_carry_the_most_heat": [{"branch": 3, "at": "q = (1/5, 1/19, 0)", "equivalent_wavevectors": 4, "frequency_cm-1": 48, "speed_km_per_s": 7.3, "lifetime_ps": 52, "percent_of_heat": 2.4}, {"branch": 3, "at": "q = (0, 0, 1/11)", "equivalent_wavevectors": 2, "frequency_cm-1": 49, "speed_km_per_s": 8.3, "lifetime_ps": 73, "percent_of_heat": 2.1}, {"branch": 3, "at": "q = (1/5, 0, −1/11)", "equivalent_wavevectors": 2, "frequency_cm-1": 51, "speed_km_per_s": 8.0, "lifetime_ps": 53, "percent_of_heat": 1.7}, {"branch": 3, "at": "q = (0, 1/19, 0)", "equivalent_wavevectors": 2, "frequency_cm-1": 46, "speed_km_per_s": 7.7, "lifetime_ps": 61, "percent_of_heat": 1.5}, {"branch": 3, "at": "q = (1/5, 0, 1/11)", "equivalent_wavevectors": 2, "frequency_cm-1": 52, "speed_km_per_s": 7.8, "lifetime_ps": 51, "percent_of_heat": 1.2}, {"branch": 3, "at": "q = (0, 1/19, 1/11)", "equivalent_wavevectors": 4, "frequency_cm-1": 68, "speed_km_per_s": 7.9, "lifetime_ps": 25, "percent_of_heat": 1.2}, {"branch": 2, "at": "q = (0, 1/19, 1/11)", "equivalent_wavevectors": 4, "frequency_cm-1": 42, "speed_km_per_s": 4.9, "lifetime_ps": 64, "percent_of_heat": 1.2}, {"branch": 3, "at": "q = (1/5, 1/19, −1/11)", "equivalent_wavevectors": 4, "frequency_cm-1": 68, "speed_km_per_s": 7.8, "lifetime_ps": 23, "percent_of_heat": 1.1}], "heat_capacity_weighted_anharmonic_linewidth_percent_of_frequency": 1.7, "cubic_forces_at_classical_thermal_displacements_percent_of_harmonic": 16, "four_phonon_percent_of_heat_carrying_phonons_scattering": 6, "tunnelling_percent_of_conductivity": 1}, "structure": {"cell": {"a": 8.943, "b": 2.937, "c": 5.132, "beta": 101}, "sites": [["Pd", "2a", 0, 0, 0], ["Ge", "2d", 0, 0.5, 0.5], ["O", "4i", 0.1097, 0, 0.3792], ["O", "4i", 0.3891, 0, 0.1441]], "relaxed_in": "r²SCAN+rVV10", "starting_structure": "a calculated one from the Alexandria database"}, "ground_state": {"method": "r²SCAN+rVV10", "program": "dft", "energy_above_hull_meV_per_atom": 95, "magnetic_order": "none"}, "notes_on_the_results": {"notes": ["The direction of the lowest principal value lies along the normal to b and c.", "The conductivity would be 9% higher without four-phonon scattering, and 10% lower in the relaxation-time approximation.", "Our own correction for the longest sound waves, which phono3py's mesh samples poorly, gives 7% of the conductivity.", "By the fitted force constants, the lowest optical mode at Γ is 182 cm⁻¹, moving the atoms mostly along a, with 53% of its kinetic energy on Ge and 38% on Pd; and the lowest mode of the waves that double the cell, at the zone-boundary point q = (1, 0, 0), is 40 cm⁻¹, moving the atoms mostly along b, with 44% of its kinetic energy on Pd, 31% on Ge and 26% on O (13% on O2 and 13% on O1). Under 40 cm⁻¹ the fit can be off by tens of cm⁻¹, and can hide a weak instability. A mode can be low because its atoms are heavy, so these shares needn't show which atom is held most loosely.", "A separate calculation of its harmonic spectrum, by frozen waves, found no imaginary mode at its own wavevectors."]}, "run_times": {"this_property": ["Drawing of randomly displaced supercells: 2 s on 4 vCPUs (AMD EPYC).", "r²SCAN+rVV10 single point, 44 runs: from 5 s (30 atoms, 24 k-points) to 11 s (30 atoms, 3×3×3 k-mesh) on 16 vCPUs (AMD EPYC), summing to 5.8 min.", "r²SCAN+rVV10 single point, 204 runs: from 9 s (18 atoms, 3×3×3 k-mesh) to 28 s (30 atoms, 18 k-points) on 4 vCPUs (AMD EPYC), summing to 49 min.", "r²SCAN DFPT permittivity and Born charges with their ground state (6 atoms, 240 k-points, further k-points of its own for the field's response): 8 s on 16 vCPUs (AMD EPYC).", "phono3py and FourPhonon, phonon Boltzmann transport with three-phonon scattering and randomly sampled four-phonon processes, after a fit of force constants to given forces (6 atoms, 2,090 three-phonon q-points): 6.7 min on 16 vCPUs (AMD EPYC).", "Together these used 6.7 vCPU-hours."]}}